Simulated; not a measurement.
{"formula": "Eu2GeS4", "space_group": "P2_1/m", "property": "band gap and magnetic moments under pressure", "method": {"name": "r²SCAN, from cells of slightly less and more volume with the shape and atoms relaxed, at 0 K", "program": "dft", "known_error": "In our tests of r²SCAN on nine mostly stiff crystals without moments, the gap's dE/d ln V was on average 1.0 eV from the measured one and its dE/dP 7 meV per GPa, though a soft crystal's error per GPa can be many times that, and those tests say nothing of a magnet's slopes."}, "notes": ["The remaining notes are on the crystal's structure and ground state.", "A real form can lie above another if it is made at high pressure or temperature. DFT can also misrank two forms, as r²SCAN puts rutile above anatase, and hcp Co above bcc.", "r²SCAN can make the volume of a compound of divalent Eu 5% too small.", "r²SCAN puts europium's filled 4f states too high, so the real gap may be much wider than r²SCAN's.", "r²SCAN can choose the wrong magnetic order, or give one to a crystal that really has none."], "caution": "Some of these results are doubtful; see the notes after them.", "values": {"gap_slope_with_pressure_meV_per_GPa": -55.6, "gap_slope_with_log_volume_eV": 2.11, "least_direct_gap_slope_with_log_volume_eV": 1.9, "log_moment_slope_with_log_volume": 0.01, "hydrostatic_bulk_modulus_GPa": 37.9}, "structure": {"cell": {"a": 6.674, "b": 6.657, "c": 8.076, "beta": 107.93}, "sites": [["Eu", "2e", 0.2217, 0.25, 0.0547], ["Eu", "2e", 0.2606, 0.25, 0.5651], ["Ge", "2e", 0.7684, 0.25, 0.1973], ["S", "2e", 0.5773, 0.25, 0.3778], ["S", "2e", 0.5898, 0.25, 0.9173], ["S", "4f", 0.0072, 0.0041, 0.7427]], "relaxed_in": "r²SCAN", "starting_structure": "a calculated one from the Materials Project"}, "ground_state": {"method": "r²SCAN", "program": "dft", "energy_above_hull_meV_per_atom": 7, "band_gap_eV": 0.23, "magnetic_order": "ferromagnetic"}, "notes_on_the_results": {"notes": ["With 1% less and more volume (steps of 0.01 in ln V), and the shape and atoms relaxed, in the same magnetic order, the pressure changes by +0.39 and −0.37 GPa, which is a bulk modulus of 37.9 GPa. Each 1% of volume changes a by 0.29%, b by 0.44% and c by 0.26%, and the angles too.", "The r²SCAN gap changes by −22 meV when squeezed and by +21 meV when stretched, so dE/d ln V is 2.11 eV and dE/dP is −55.6 meV per GPa.", "The least direct gap changes by −20 meV when squeezed and by +19 meV when stretched, so its dE/d ln V is 1.90 eV and its dE/dP is −50.2 meV per GPa.", "The integral of the spin density's size, which is 2.03 μB per atom, changes by −0.01% when squeezed and by +0.01% when stretched, so d ln m/d ln V is 0.01. The net moment doesn't change.", "Its elastic constants didn't settle whether the structure is mechanically stable, and these results are for it with its symmetry kept.", "The remaining notes are on the crystal's structure and ground state.", "The crystal lies 7 meV per atom above another structure of this formula, one from the Materials Project in space group P2_1."]}, "run_times": {"this_property": ["r²SCAN relaxation in a fixed cell, 7 runs (14 atoms, 120 k-points, spin-polarised): from 26 s (1 step) to 56 s (5 steps) on 16 vCPUs (AMD EPYC), summing to 4.8 min.", "r²SCAN single point with band energies, 3 runs (14 atoms, 120 k-points, spin-polarised): from 32 s (bands at 129 k-points) to 36 s (bands at 130 k-points) on 16 vCPUs (AMD EPYC), summing to 1.7 min.", "Together these used 1.7 vCPU-hours."]}}